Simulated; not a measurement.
{"material": "amorphous Ge₈Sb₂Te₁₁", "nominal_atomic_percent": {"Ge": 38.1, "Sb": 9.52, "Te": 52.38}, "how_its_cells_were_made": "A learned potential (a NEP) cooled 6 melts of about 102 atoms (starting temperature 1200 K) at 0.7 to 6.3 K/ps, under 0.3 GPa, and another, PET-MAD, annealed them. VASP, in r²SCAN+rVV10 without spin, then relaxed each glass's atoms and volume at 0 K. The melts were cooled under a load, which was chosen to bring six trial glasses near their measured densities. So fast a quench leaves more disorder than a real glass has, and the composition may really crystallise or unmix.", "cell": "Number 2 of 6. One cell's values scatter about the glass's.", "atoms_in_the_cell": {"Ge": 39, "Sb": 10, "Te": 53}, "structure": {"method": "A learned potential's quench, last relaxed in r²SCAN+rVV10 by our DFT code.", "cubic_cell_side_angstrom": 14.723, "positions_angstrom": {"Ge": [[7.4, 10.33, 9.67], [6.26, 12.33, 7.58], [3.19, 2.24, 13.09], [12.37, 14.05, 8.85], [2.76, 2.85, 5.14], [5.46, 10.79, 5.36], [11.59, 10.39, 0.8], [6.45, 14.52, 13.89], [8.78, 4.6, 12.04], [8.77, 13.38, 0.79], [10.26, 2.33, 0.41], [3.46, 3.28, 1.13], [14.04, 7.57, 5.93], [14.1, 10.89, 8.48], [8.04, 7.68, 4.74], [6.26, 14.29, 3.99], [1.19, 10.63, 10.66], [12.08, 13.87, 5.13], [6.48, 6.09, 0.52], [1.72, 0.36, 2.13], [6.78, 6.02, 6.21], [8.11, 2.94, 1.41], [5.37, 10.78, 1.79], [11.97, 7.8, 4.34], [2.92, 7.68, 7.35], [7.63, 9.41, 0.34], [11.67, 2.89, 7.46], [14.57, 2.0, 9.11], [3.79, 14.18, 3.33], [13.74, 4.27, 8.1], [7.03, 12.52, 12.38], [3.57, 9.14, 0.28], [2.74, 5.65, 0.57], [9.02, 3.91, 8.41], [12.53, 14.19, 0.93], [3.65, 10.86, 9.95], [2.51, 4.2, 9.51], [10.42, 6.7, 0.51], [10.38, 11.43, 7.88]], "Sb": [[9.91, 3.43, 4.64], [0.59, 11.6, 0.82], [14.23, 7.69, 0.61], [9.7, 7.55, 8.53], [5.6, 1.83, 9.84], [13.95, 1.14, 13.42], [13.9, 6.18, 10.11], [0.3, 14.15, 8.2], [4.11, 6.04, 5.54], [13.8, 3.47, 0.49]], "Te": [[9.1, 11.23, 13.59], [0.84, 2.67, 11.5], [12.52, 11.15, 6.13], [12.01, 8.29, 13.56], [10.84, 5.34, 10.24], [4.18, 3.71, 7.38], [12.02, 11.79, 10.17], [1.08, 2.91, 2.51], [7.21, 6.07, 8.86], [12.76, 6.0, 2.45], [9.54, 9.21, 10.81], [0.44, 5.19, 6.11], [4.4, 6.88, 13.63], [14.48, 13.62, 2.99], [6.49, 3.54, 14.2], [1.65, 14.63, 14.23], [10.25, 14.18, 7.23], [1.33, 9.28, 6.02], [5.55, 8.4, 3.9], [0.8, 13.31, 10.93], [2.05, 6.91, 9.75], [7.36, 3.42, 6.06], [13.0, 8.27, 8.36], [3.94, 13.06, 8.6], [11.07, 4.23, 13.55], [2.25, 7.63, 2.24], [3.31, 11.56, 3.6], [6.68, 0.05, 6.5], [1.43, 9.6, 13.31], [2.74, 0.23, 5.62], [10.24, 0.12, 13.73], [4.91, 3.17, 3.41], [8.34, 2.15, 10.47], [5.44, 10.42, 11.96], [13.47, 1.44, 5.93], [7.31, 11.89, 3.6], [8.36, 0.84, 2.98], [8.02, 13.0, 9.95], [4.54, 0.12, 11.9], [4.62, 13.07, 0.48], [11.92, 2.05, 2.41], [13.15, 12.09, 13.83], [8.38, 9.56, 6.63], [10.84, 12.67, 2.43], [8.6, 5.14, 2.72], [4.86, 9.15, 8.29], [12.06, 1.68, 10.05], [0.75, 5.44, 13.58], [8.13, 7.22, 13.44], [10.82, 5.84, 5.97], [4.63, 4.16, 11.25], [13.69, 9.88, 2.53], [9.55, 8.97, 2.2]]}}, "density": {"method": "The volume that VASP's r²SCAN+rVV10 gave after the learned potential's quench.", "known_error": "It was about 4% under the measured density in 32 chalcogenide glasses and films.", "g_per_cm3": 5.63}, "thermal_conductivity": {"method": "Calculated by the harmonic theory of Allen and Feldman, in r²SCAN+rVV10 without spin, by our plane-wave PAW DFT code. That relaxed the cell's atoms again at its volume, to 0.003 eV/Å, and found its force constants by perturbation theory, at 300 eV and Γ. They were interpolated to 4×4×4 wavevectors. The long-ranged forces of the Born charges are left out in this cell, where the filled and empty levels at that k-point, which may be a defect's, lie within 0.5 eV, and the levels there are smeared by 0.05 eV. A mode's diffusivity sums its couplings to the others by the heat flux, and we gave that sum's delta function a Gaussian's standard deviation of 0.3 meV, which is four spacings of the lower half of the modes. The modes have Bose–Einstein statistics, and the structure is frozen at every temperature. Anharmonicity, the long free paths of sound waves, any electrons' heat and a film's interfaces are left out.", "known_error": "It usually reads low, and it failed its check on changes. For about 35 chalcogenide glasses and films at room temperature, it gave a median of about 0.75 of the measured value, and 0.6 to 1.15 for eight in ten. Most bulk selenides read about 0.7, as did Ge₂Sb₂Te₅, the best-measured film, while one laboratory's films and two Te-rich glasses mostly read high. It followed the changes among bulk Ge–Ga–Se glasses, but among like tellurides it did worse than assuming none. Other temperatures are unchecked, and many such glasses soften or crystallise below 600 K.", "cautions": ["Some of these results are doubtful; see the notes after them."], "at_300_k_w_per_m_k": 0.176, "along_x_y_and_z_at_300_k_w_per_m_k": [0.175, 0.19, 0.161], "by_temperature_w_per_m_k": {"100 K": 0.164, "150 K": 0.171, "200 K": 0.174, "250 K": 0.175, "300 K": 0.176, "400 K": 0.176, "500 K": 0.177, "600 K": 0.177}, "notes_on_the_results": {"cautions": ["In this cell, some interpolated modes away from Γ are imaginary, and are left out."]}}, "notes_on_the_results": {"remarks": ["3 of the 6 melts showed Bragg peaks at first, and ended amorphous only when cooled again, faster."]}, "run_times": ["r²SCAN+rVV10 relaxation, perturbation theory and Allen–Feldman sums in our DFT code (102 atoms): 2,722 s on 16 vCPUs (AMD EPYC)."]}